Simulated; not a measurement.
{"formula": "BiInO3", "space_group": "Pna2_1", "property": "relaxed structure and formation energy", "method": {"name": "r²SCAN", "program": "dft", "known_error": "On oxides and halides in our tests, it missed measured formation enthalpies by 0.07 eV per atom and volumes by 1% on average. Its competing phases and elements may have used one too. Put on one zero, their energies agreed within 0.13 meV per atom in nine of ten, but about one magnetic run in fifty ended in another state."}, "notes": ["A learned potential took the relaxation's first steps, and DFT finished it. No distortion of lower symmetry was looked for, except any that an order of spins or orbitals brings, so the crystal may be unstable against one.", "The values with spin–orbit coupling rest on a further run, with no atom moved. All the others leave it out. In our tests on four compounds of Pb, formation energies lay 0.12 eV per atom below measured enthalpies on average without the coupling, and 0.03 below with it.", "The hull is built from a list of measured and predicted phases of these elements, in the same method. Most of those were relaxed by a learned potential and then loosely by DFT, which in a few left the potential's cell as it was.", "Without spin–orbit coupling, which lowers free atoms of Tl, Pb, Bi and Po, the cohesive energy is too high.", "A label such as O1 counts that element's sites, in the structure's order.", "The formation energy is relative to rhombohedral Bi, tetragonal In and O₂ molecules.", "With spin–orbit coupling a gap in r²SCAN is usually too narrow, so it needn't be nearer the real one than the gap without."], "values": {"formation_energy_eV_per_atom": -1.539, "energy_above_hull_meV_per_atom": 29, "cohesive_energy_eV_per_atom": 4.18, "band_gap_eV": 3.47, "gap_is_direct": false, "least_direct_gap_eV": 3.58, "density_g_per_cm3": 8.73, "volume_Å3_per_atom": 14.15, "magnetic_order": "none", "formation_energy_with_spin_orbit_eV_per_atom": -1.447, "band_gap_with_spin_orbit_eV": 3.06, "least_direct_gap_with_spin_orbit_eV": 3.14, "dimensions_of_bonding": 3, "is_polar": true, "nearest_neighbours_Å": {"In–O": 2.14, "Bi–O": 2.19}, "neighbours": {"Bi": "6 O (5 at 2.19 to 2.53 and 1 at 2.85 Å) [1 more O at 3.31 Å]", "In": "6 O at 2.14 to 2.29 Å [InO₆ octahedron, angles 78 to 102°]", "O1": "2 In at 2.14 and 2.29 Å and 2 Bi at 2.28 and 2.44 Å", "O2": "2 In at 2.15 and 2.21 Å and 2 Bi at 2.19 and 2.85 Å", "O3": "2 In at 2.17 and 2.19 Å and 2 Bi at 2.29 and 2.53 Å"}, "shortest_distances_of_other_pairs_Å": {"Bi–In": 3.22}, "lowest_mixture_of_other_formulas": [{"formula": "Bi2O3", "space_group": "P2_1/c", "share_of_atoms": 0.5, "formation_energy_eV_per_atom": -1.284, "structure_is_from": "the Materials Project"}, {"formula": "In2O3", "space_group": "Ia-3", "share_of_atoms": 0.5, "formation_energy_eV_per_atom": -1.851, "structure_is_from": "the Materials Project"}], "energy_above_that_mixture_meV_per_atom": 29}, "measured": ["Measured: volume 13.99 Å³/atom (diffraction)."], "structure": {"cell": {"a": 5.965, "b": 5.624, "c": 8.436}, "sites": [["Bi", "4a", 0.062, 0.0049, 0], ["In", "4a", 0.0023, 0.5023, 0.2208], ["O", "4a", 0.0457, 0.611, 0.4619], ["O", "4a", 0.1671, 0.163, 0.2254], ["O", "4a", 0.2045, 0.197, 0.6427]], "relaxed_in": "r²SCAN", "before_relaxation": {"source": "a calculated one from the Materials Project", "space_group": "Pna2_1", "cell": {"a": 6.055, "b": 5.71, "c": 8.418}, "sites": [["Bi", "4a", 0.0612, 0.0017, 0], ["In", "4a", 0.0006, 0.5005, 0.2222], ["O", "4a", 0.0509, 0.6163, 0.4646], ["O", "4a", 0.1619, 0.1592, 0.2359], ["O", "4a", 0.2071, 0.1978, 0.6419]]}}, "notes_on_the_results": {"notes": ["Through its 6 O, Bi shares a face with 1 In, edges with 2 In, and corners with 6 Bi (Bi–O–Bi 116 to 119°) and 5 In. Through its 6 O, In shares a face with 1 Bi, edges with 2 Bi, and corners with 5 Bi and 6 In (In–O–In 139 to 144°).", "Another structure of this formula, one from the Materials Project in space group Pnma, lies 8 meV per atom above the crystal.", "The relaxed crystal is itself among the listed phases, one from the Materials Project, and the Materials Project or the COD lists a sample in its space group.", "No moments survive from a start with parallel spins.", "The band gap is indirect, from the zone-boundary point k = (0, 0.5, 0.5) to a point near k = (0.5, 0.5, 0.38). The least direct gap lies at a point near k = (0.03, 0.32, 0.38). Here k is in the reciprocal axes of the conventional cell.", "Without spin–orbit coupling, a wide gap in r²SCAN of an oxide of Bi is typically within about 10% of the measured edge of absorption."]}, "run_times": {"relaxation_and_ground_state": ["r²SCAN single point, 3 runs (20 atoms): from 6 s (24 k-points) to 31 s (150 k-points) on 4 vCPUs (AMD EPYC), summing to 55 s.", "r²SCAN relaxation (20 atoms, 36 k-points, 7 steps): 29 s on 4 vCPUs (AMD EPYC).", "r²SCAN single point with band energies, 2 runs (20 atoms, 36 k-points): 17 s (bands at 73 k-points) and 17 s (bands at 53 k-points) on 16 vCPUs (AMD EPYC).", "r²SCAN single point with band energies (20 atoms, 36 k-points, bands at 15 k-points): 10 s on 4 vCPUs (AMD EPYC).", "r²SCAN+SOC single point with band energies, 2 runs (20 atoms, 24 k-points): 16 s (bands at 16 k-points) and 30 s (with a search for the band edges over many further k-points) on 16 vCPUs (AMD EPYC).", "Together these used 28 vCPU-minutes."]}}